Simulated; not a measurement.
{"formula": "YWN3", "space_group": "Pmc2_1", "property": "infrared spectrum", "method": {"name": "r²SCAN, from the harmonic vibrations at Γ and the Born charges", "program": "dft", "known_error": "In our tests of r²SCAN on 200 measured infrared and Raman lines of 41 crystals, half of the frequencies were within 1.6% and nine in ten within 7%, soft ones worst, but no intensity was compared with a measurement."}, "notes": ["By symmetry, the optical modes are 5A2, seen in Raman spectra alone; and 9A1 + 4B1 + 9B2, seen in both Raman and infrared spectra.", "Only a few kinds of bond are examined in naming a mode's motion, so it may also stretch others.", "The lines are at their harmonic, transverse frequencies. Stability away from Γ wasn't calculated. Intensities are areas, averaged over directions and for a mole of the formula as it's written. A relative one has the largest as 100, and is null where symmetry forbids the line. Brackets give the direction of the field that is absorbed. Only the main shares of the kinetic energy are given.", "The values leave out spin–orbit coupling.", "The remaining notes are on the crystal's structure and ground state.", "The gap in r²SCAN is typically 20 to 30% too narrow, by our tests.", "With spin–orbit coupling a gap in r²SCAN is usually too narrow, so it needn't be nearer the real one than the gap without."], "caution": "The crystal's structure or ground state is in some doubt; see the notes after the results.", "structure": {"cell": {"a": 3.576, "b": 5.96, "c": 6.075}, "sites": [["Y", "2a", 0, 0.1538, 0], ["W", "2b", 0.5, 0.3088, 0.4706], ["N", "2a", 0, 0.2293, 0.373], ["N", "2b", 0.5, 0.1043, 0.7016], ["N", "2b", 0.5, 0.4162, 0.0949]], "relaxed_in": "r²SCAN", "starting_structure": "a calculated one from the Materials Project"}, "values": {"infrared_active_lines": 22, "strongest_line_cm-1": 734, "its_intensity_km_per_mol": 2223, "total_intensity_km_per_mol": 9897, "highest_polar_longitudinal_frequency_cm-1": 982, "lines": [{"frequency_cm-1": 89, "symmetry": "A1 (∥ c)", "relative_intensity": 0, "raman_active": true, "kinetic_energy": "W 55%, Y 39%"}, {"frequency_cm-1": 114, "symmetry": "A2", "relative_intensity": null, "raman_active": true, "kinetic_energy": "Y 52%, W 45%"}, {"frequency_cm-1": 121, "symmetry": "B2 (∥ b)", "relative_intensity": 5, "raman_active": true, "kinetic_energy": "W 68%, Y 25%"}, {"frequency_cm-1": 132, "symmetry": "A2", "relative_intensity": null, "raman_active": true, "kinetic_energy": "W 52%, Y 45%"}, {"frequency_cm-1": 153, "symmetry": "B1 (∥ a)", "relative_intensity": 1, "raman_active": true, "kinetic_energy": "Y 69%, W 30%"}, {"frequency_cm-1": 174, "symmetry": "A1 (∥ c)", "relative_intensity": 4, "raman_active": true, "kinetic_energy": "Y 56%, W 37%"}, {"frequency_cm-1": 197, "symmetry": "B2 (∥ b)", "relative_intensity": 9, "raman_active": true, "kinetic_energy": "Y 61%, W 26%"}, {"frequency_cm-1": 213, "symmetry": "A1 (∥ c)", "relative_intensity": 0, "raman_active": true, "kinetic_energy": "Y 70%, W 24%"}, {"frequency_cm-1": 232, "symmetry": "B2 (∥ b)", "relative_intensity": 4, "raman_active": true, "kinetic_energy": "Y 68%, W 18%"}, {"frequency_cm-1": 258, "symmetry": "B2 (∥ b)", "relative_intensity": 0, "raman_active": true, "kinetic_energy": "N 79%, Y 17%"}, {"frequency_cm-1": 287, "symmetry": "A1 (∥ c)", "relative_intensity": 2, "raman_active": true, "kinetic_energy": "N 94%"}, {"frequency_cm-1": 321, "symmetry": "B1 (∥ a)", "relative_intensity": 62, "raman_active": true, "kinetic_energy": "N 93%"}, {"frequency_cm-1": 337, "symmetry": "A2", "relative_intensity": null, "raman_active": true, "kinetic_energy": "N 97%"}, {"frequency_cm-1": 351, "symmetry": "A1 (∥ c)", "relative_intensity": 16, "raman_active": true, "kinetic_energy": "N 93%"}, {"frequency_cm-1": 390, "symmetry": "A2", "relative_intensity": null, "raman_active": true, "kinetic_energy": "N 99%"}, {"frequency_cm-1": 413, "symmetry": "B1 (∥ a)", "relative_intensity": 21, "raman_active": true, "kinetic_energy": "N 95%"}, {"frequency_cm-1": 414, "symmetry": "B2 (∥ b)", "relative_intensity": 54, "raman_active": true, "kinetic_energy": "N 88%"}, {"frequency_cm-1": 461, "symmetry": "A1 (∥ c)", "relative_intensity": 4, "raman_active": true, "kinetic_energy": "N 97%"}, {"frequency_cm-1": 467, "symmetry": "B2 (∥ b)", "relative_intensity": 7, "raman_active": true, "kinetic_energy": "N 97%"}, {"frequency_cm-1": 553, "symmetry": "A1 (∥ c)", "relative_intensity": 48, "raman_active": true, "kinetic_energy": "N 94%"}, {"frequency_cm-1": 603, "symmetry": "B2 (∥ b)", "relative_intensity": 2, "raman_active": true, "kinetic_energy": "N 97%"}, {"frequency_cm-1": 715, "symmetry": "A2", "relative_intensity": null, "raman_active": true, "kinetic_energy": "N 97%", "motion": "stretches W–N"}, {"frequency_cm-1": 734, "symmetry": "B1 (∥ a)", "relative_intensity": 100, "raman_active": true, "kinetic_energy": "N 98%", "motion": "stretches W–N"}, {"frequency_cm-1": 748, "symmetry": "B2 (∥ b)", "relative_intensity": 69, "raman_active": true, "kinetic_energy": "N 96%", "motion": "stretches W–N"}, {"frequency_cm-1": 771, "symmetry": "A1 (∥ c)", "relative_intensity": 3, "raman_active": true, "kinetic_energy": "N 91%", "motion": "stretches W–N"}, {"frequency_cm-1": 881, "symmetry": "A1 (∥ c)", "relative_intensity": 20, "raman_active": true, "kinetic_energy": "N 97%", "motion": "stretches W–N"}, {"frequency_cm-1": 945, "symmetry": "B2 (∥ b)", "relative_intensity": 16, "raman_active": true, "kinetic_energy": "N 96%", "motion": "stretches W–N"}]}, "ground_state": {"method": "r²SCAN", "program": "dft", "energy_above_hull_meV_per_atom": 37, "magnetic_order": "none"}, "notes_on_the_results": {"notes": ["The Born charges, as means over directions and each element's atoms, are 3.98 for Y, 6.09 for W and −3.36 for N. A line's dipole needn't follow from the mean Born charges, since their principal values run from 4.15 to 7.60 for W and from −6.42 to −1.83 for N.", "The remaining notes are on the crystal's structure and ground state.", "The crystal lies 37 meV per atom above another structure of this formula, one from our own calculations in space group Pnma."]}, "run_times": {"this_property": ["r²SCAN DFPT Γ-point phonons, permittivity and Born charges with their ground state (10 atoms, 128 k-points, further k-points of its own for the field's response): 43 s on 16 vCPUs (Intel Xeon)."]}}